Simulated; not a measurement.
{"formula": "Li2HgGeO4", "space_group": "I-42m", "property": "band gap", "method": {"name": "HSE06, without phonons or spin–orbit coupling, but for the values that name the coupling", "program": "dft", "known_error": "In our tests on 31 oxides and halides of Zn, Cd, Ga, In, Ge, Sn or Sb, HSE06's gap was nearly always narrower than the measured one, by 0.55 eV on average."}, "notes": ["HSE06's band edges were sought on its k-mesh, at points where the ground state's bands lie at or near their edges, and where its own levels pointed to a narrower gap. So a place that symmetry doesn't fix is usually taken from those bands, and is only rough.", "The change that spin–orbit coupling makes to the gap is from HSE06 made self-consistent with it.", "Coordinates of k are in the reciprocal axes of the conventional cell."], "values": {"band_gap_eV": 2.54, "gap_type": "indirect", "valence_top_at": "near k = (0.63, 0, 0)", "conduction_bottom_at": "Γ", "least_direct_gap_eV": 3.07, "least_direct_gap_at": "Γ", "band_gap_with_spin_orbit_eV": 2.49, "least_direct_gap_with_spin_orbit_eV": 3.06}, "structure": {"cell": {"a": 4.802, "c": 8.149}, "sites": [["Li", "4d", 0, 0.5, 0.25], ["Hg", "2a", 0, 0, 0], ["Ge", "2b", 0, 0, 0.5], ["O", "8i", 0.2069, 0.2069, 0.3692]], "relaxed_in": "r²SCAN", "starting_structure": "a calculated one, made by putting other elements into a structure from the Materials Project or the Crystallography Open Database and relaxing it with the learned potential PET-OMat"}, "ground_state": {"method": "r²SCAN", "program": "dft", "energy_above_hull_meV_per_atom": 20, "band_gap_eV": 1.54, "band_gap_with_spin_orbit_eV": 1.49, "magnetic_order": "none"}, "run_times": {"this_property": ["HSE06 single point with band energies, 2 runs (8 atoms): 13 s (75 k-points, bands at 1 k-point) and 15 s (5×5×5 k-mesh, bands at 2 k-points) on 16 vCPUs (Intel Xeon).", "HSE06+SOC single point with band energies (8 atoms, 75 k-points, bands at 1 k-point): 43 s on 16 vCPUs (Intel Xeon).", "Together these used 19 vCPU-minutes."]}}